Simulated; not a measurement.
{"formula": "Na2MnVSe4", "space_group": "P2/m", "property": "Bader charges", "method": {"name": "r²SCAN, with Bader's analysis of the density", "program": "our DFT code", "known_error": "In our tests on over 100 crystals, our DFT code's and VASP's mean charges of an element differed by 0.01 e in the median, and by about 0.3 e at most, in perchlorates, where our DFT code's match a calculation with all the electrons."}, "notes": ["A Bader charge is not an oxidation state: in a salt it's usually smaller, and in an alloy it also counts how the atoms share the space.", "Our own script averages the atoms' charges, and gives any maximum of the density on a bond between two like atoms of a non-metal or metalloid to those atoms.", "Electrons between the atoms, as in an electride, count as an atom's unless the density has a maximum there.", "The remaining notes are on the crystal's structure and ground state.", "Without a U, r²SCAN can turn an insulating sulfide or selenide with moments into a metal, as r²SCAN did GaV₄S₈ in our tests, though most such metals had no gap in HSE06 either.", "r²SCAN can give a metal moments that are too large, or that the real one lacks, and can choose the wrong order."], "values": {"mean_charges_e": {"Na": 0.85, "Mn": 1.21, "V": 1.43, "Se": -1.09}, "mean_basin_volumes_Å3": {"Na": 9.4, "Mn": 11.4, "V": 10.8, "Se": 32.1}}, "structure": {"cell": {"a": 6.582, "b": 3.802, "c": 7.128, "beta": 108.28}, "sites": [["Na", "1a", 0, 0, 0], ["Na", "1e", 0.5, 0.5, 0], ["Mn", "1f", 0, 0.5, 0.5], ["V", "1g", 0.5, 0, 0.5], ["Se", "2m", 0.2361, 0, 0.7034], ["Se", "2n", 0.2703, 0.5, 0.2924]], "relaxed_in": "r²SCAN", "starting_structure": "a calculated one from the Alexandria database"}, "ground_state": {"method": "r²SCAN", "program": "our DFT code", "energy_above_hull_meV_per_atom": 0, "magnetic_order": "ferromagnetic"}, "run_times": {"this_property": ["Our DFT code, r²SCAN single point with Bader charges (8 atoms, 560 k-points, spin-polarised): 73 s on 16 vCPUs (Intel Xeon)."]}}